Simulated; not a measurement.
{"formula": "YRuIn5", "space_group": "P4/mmm", "property": "plasma frequency and Fermi velocity", "method": {"name": "r²SCAN", "program": "The DFT code and BoltzTraP2 26.3.1", "known_error": "In our tests on 28 metals, its plasma frequencies missed the measured ones by 13% in the median and were mostly too high, most of all in the magnets Fe and FeSn, at 1.7 and 2.6 times the measured."}, "notes": ["BoltzTraP2 interpolated the bands from 315 irreducible k-points. The sums over the Fermi surface are at 300 K, without spin–orbit coupling. The plasma frequency is Drude's, unscreened. All electrons are taken to have one mean free path λ, which isn't calculated. Correlations that make electrons heavier are left out."], "values": {"plasma_frequency_eV": 4.37, "rms_fermi_velocity_1e5_m_per_s": 6.6, "resistivity_times_mean_free_path_1e-16_ohm_m2": 17.8, "lowest_plasma_frequency_eV": 4.08, "highest_plasma_frequency_eV": 4.5, "resistivity_times_mean_free_path_along_best_axis_1e-16_ohm_m2": 16.4, "resistivity_times_mean_free_path_along_worst_axis_1e-16_ohm_m2": 21.2}, "structure": {"cell": {"a": 4.621, "c": 7.502}, "sites": [["Y", "1a", 0, 0, 0], ["Ru", "1b", 0, 0, 0.5], ["In", "1c", 0.5, 0.5, 0], ["In", "4i", 0, 0.5, 0.3035]], "relaxed_in": "r²SCAN", "starting_structure": "a calculated one from the Alexandria database"}, "ground_state": {"method": "r²SCAN", "program": "dft", "energy_above_hull_meV_per_atom": 1, "magnetic_order": "none"}, "notes_on_the_results": {"notes": ["The plasma frequency is 4.50 eV in the ab plane and 4.08 along c, with a root mean square of 4.37. On their own k-mesh, these sums have 0.38 states per eV and atom at the Fermi level.", "The resistivity times λ is 16.4 × 10⁻¹⁶ Ω m² in the ab plane and 21.2 along c, with a harmonic mean of 17.8."]}, "run_times": {"this_property": ["r²SCAN single point with band energies, 2 runs (7 atoms, 294 k-points): 13 s (bands at 128 k-points) and 15 s (bands at 56 k-points) on 4 vCPUs (AMD EPYC).", "r²SCAN single point with band energies, 3 runs (7 atoms, 294 k-points): from 9 s to 9 s (both of those: bands at 320 k-points) on 16 vCPUs (AMD EPYC), summing to 27 s.", "BoltzTraP2, band interpolation and Boltzmann transport, 3 runs (7 atoms, 5 bands): from 6 s (56 irreducible k-points) to 7 s (315 irreducible k-points) on 4 vCPUs (Intel Xeon), summing to 19 s.", "Together these used 10 vCPU-minutes."]}}